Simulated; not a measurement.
{"formula": "SiC", "space_group": "P6_3mc", "property": "point defect", "of": {"defect": "Ba on C's site", "site": ["C", "2b", "1/3", "2/3", 0.4381]}, "method": {"name": "DD-RSH-CAM supercell at one k-point, with the atoms relaxed from where r²SCAN left them after a search in PBEsol, and corrected for its size, with r²SCAN's changes of energy in a larger supercell of 184 atoms", "program": "VASP 6.6.1, with our DFT code for the band gap and the permittivities, and pydefect 0.10.1 for the correction", "known_error": "This sort of defect wasn't checked systematically, but donors' levels deeper than 0.1 eV were 0.4 eV from measured ones on average, and anion vacancies' 0.2 eV; those tests had no larger supercell and no relaxation in the hybrid. This method failed a later check on impurities of many sorts, though it would have passed without the cases in Ge. It missed 6 of 24 measured levels, and we allowed at most a fifth. With each missed one put at a band edge, it was off by 19% of the gap on average, and a guess of mid-gap by 28%. That leaves out 82 more, which it hadn't settled or hadn't been run for. Of the 17 in hosts other than Ge it missed 3, and was off by 14%, against that guess's 25%."}, "notes": ["No charge more positive than +4 was calculated, though it may reach one, so a level may be missing. Each charge's spin was chosen at a k-point that splits degenerate levels, and in PBEsol unless another came close there, so a higher one may be the true one. Only the nearest neighbours are listed, so longer bonds may be left out. An element's sites are numbered in the order in which the structure lists them.", "The remaining notes are on the crystal's structure and ground state.", "A crystal with this formula and space group has been made, but this one began from another, predicted structure, and needn't have the same arrangement of atoms.", "The gap in r²SCAN is typically 20 to 30% too narrow, by our tests."], "caution": "Some of these results are doubtful; see the notes after them.", "structure": {"cell": {"a": 3.078, "c": 10.076}, "sites": [["Si", "2a", 0, 0, 0], ["Si", "2b", "1/3", "2/3", 0.2501], ["C", "2a", 0, 0, 0.1874], ["C", "2b", "1/3", "2/3", 0.4381]], "relaxed_in": "r²SCAN", "starting_structure": "a calculated one from the Alexandria database"}, "values": {"host_band_gap_eV": 3.36, "stable_charges": [4, 3, 2, 1, 0, -1, -2], "further_charges_may_be_stable": true, "transition_levels": [{"charges": "+4/+3", "above_valence_band_eV": 0.74, "below_conduction_band_eV": 2.62}, {"charges": "+3/+2", "above_valence_band_eV": 1.18, "below_conduction_band_eV": 2.18}, {"charges": "+2/+1", "above_valence_band_eV": 2.0, "below_conduction_band_eV": 1.36}, {"charges": "+1/0", "above_valence_band_eV": 2.19, "below_conduction_band_eV": 1.17}, {"charges": "0/-1", "above_valence_band_eV": 2.53, "below_conduction_band_eV": 0.82}, {"charges": "-1/-2", "above_valence_band_eV": 2.8, "below_conduction_band_eV": 0.55}], "capture_of_a_carrier": {"charge_before": 1, "captures": "hole", "zero_phonon_line_eV": 2.0, "relaxation_energy_eV": 0.19, "mean_phonon_energy_meV": 79, "huang_rhys_factor": 2.3, "classical_barrier_to_nonradiative_capture_eV": 4.44, "emission_peak_if_radiative_eV": 1.81, "emission_width_at_300_K_eV": 0.3}}, "ground_state": {"method": "r²SCAN", "program": "our DFT code", "energy_above_hull_meV_per_atom": 0, "magnetic_order": "none"}, "notes_on_the_results": {"notes": ["Charges from +4 to −2 were calculated, in a supercell of 96 atoms whose images lie 10.1 Å apart. There, at one mean-value k-point, away from Γ, VASP relaxed 48 defect structures with PBEsol, and then, with r²SCAN, the best at each charge that the defect held. A relaxation stops, often at its first step in the second functional, once it is predicted to gain under 4 meV more in the first or 8 meV in the second, and that gain is counted. One that runs out of steps may have up to 50 meV left. The size correction (after Kumagai and Oba) uses a static permittivity of 9.8 to 10.4 by axis. Each of two sites of C had its own search through the charges. The numbers here are for the site C2, on which the defect costs least in r²SCAN, to within 0.05 eV, at a charge of 0.", "VASP then relaxed the perfect cell and seven of the defect's structures in DD-RSH-CAM, on the same lattice. The perfect cell's atoms hardly moved. The valence-band top is the perfect cell's highest level, moved by r²SCAN's step from its k-point to the true top, and the gap of 3.4 eV is DD-RSH-CAM's by our DFT code. DD-RSH-CAM's share of exact exchange falls from 100% at short range to 15% at long range, which is the inverse of the crystal's electronic permittivity, and is half way between at 0.3 Å.", "With r²SCAN, VASP also relaxed the states that are stable or nearly so in a larger supercell, of 184 atoms whose images lie 13.0 Å apart, and corrected them likewise. That changed their energies by +0.23 eV at +4, +0.10 eV at +3, −0.02 eV at +2, +0.06 eV at +1, 0.00 eV at 0, −0.19 eV at −1 and −0.42 eV at −2. DD-RSH-CAM wasn't run in that cell, and its energies at those charges are given the same changes. A still larger cell might move a level by up to as much again, either way.", "As the Fermi level rises through the gap, the defect's charge goes from +4 to +3, then +2, then +1, then 0, then −1, then −2. (+4/+3) lies 0.74 eV above the valence-band top and 2.62 eV below the conduction-band bottom. (+3/+2) lies 1.18 eV above the valence-band top and 2.18 eV below the conduction-band bottom. (+2/+1) lies 2.00 eV above the valence-band top and 1.36 eV below the conduction-band bottom. (+1/0) lies 2.19 eV above the valence-band top and 1.17 eV below the conduction-band bottom. (0/−1) lies 2.53 eV above the valence-band top and 0.82 eV below the conduction-band bottom. (−1/−2) lies 2.80 eV above the valence-band top and 0.55 eV below the conduction-band bottom.", "Counting from the valence-band top, the study from r²SCAN's energies, in HSE06's gap of 3.1 eV, has (+4/+3) at 0.60 eV; (+3/+2) at 1.06 eV; (+2/+1) at 1.95 eV; (+1/0) at 2.12 eV; (0/−1) at 2.45 eV; (−1/−2) at 2.74 eV. That puts (+4/+3) 2.54 eV, (+3/+2) 2.08 eV, (+2/+1) 1.20 eV, (+1/0) 1.02 eV, (0/−1) 0.70 eV and (−1/−2) 0.41 eV below HSE06's conduction-band bottom.", "At a charge of −2, it has 4 Si at 2.79 Å and 12 C at 3.08 to 3.16 Å, where C had 4 Si at 1.89 Å and 12 C at 3.08 Å, and 4 Si atoms have moved 0.9 Å away from the defect's site. At a charge of −1, with one unpaired electron and 43% of the atoms' spin on one Si, it has 4 Si at 2.76 to 2.81 Å and 12 C at 3.06 to 3.19 Å, where C had 4 Si at 1.89 Å and 12 C at 3.08 Å, and 4 Si atoms have moved 0.9 Å away from the defect's site. At a charge of 0, with two unpaired electrons and 47% of the atoms' spin on three Si, it has 4 Si at 2.77 Å and 12 C at 3.07 to 3.17 Å, where C had 4 Si at 1.89 Å and 12 C at 3.08 Å, and 4 Si atoms have moved 0.9 Å away from the defect's site. At a charge of +1, with three unpaired electrons and 49% of the atoms' spin on four Si, it has 4 Si at 2.76 Å and 12 C at 3.10 to 3.13 Å, where C had 4 Si at 1.89 Å and 12 C at 3.08 Å, and 4 Si atoms have moved 0.9 Å away from the defect's site. At a charge of +2, with two unpaired electrons and 59% of the atoms' spin on four Si, it has 4 Si at 2.75 Å and 12 C at 3.09 to 3.15 Å, where C had 4 Si at 1.89 Å and 12 C at 3.08 Å, and 4 Si atoms have moved 0.9 Å away from the defect's site.", "The defect's own relaxation in DD-RSH-CAM gained 0.03 eV at +4, 0.03 eV at +3, 0.03 eV at +2, 0.03 eV at +1, 0.03 eV at 0, 0.02 eV at −1 and 0.03 eV at −2.", "At a charge of +1 the defect can capture a hole from the valence-band top, which frees 2.00 eV. The atoms then move, by 0.4 amu^½ Å in mass-weighted distance, and give 0.19 eV to phonons, so the emission peaks at 1.81 eV. Of that relaxation, 0.09 eV is the correction for the cell's size, mostly for the ions' polarisation beyond it. The motion and its forces are only those within the cell. By the forces that set off that motion, the phonons' mean energy is 79 meV, and so the Huang–Rhys factor is 2.3. That makes the band 0.29 eV wide at half its height in the cold, and 0.30 eV at 300 K. The two states' parabolas cross 4.4 eV up, which is the classical barrier to capture without light. Any error in DD-RSH-CAM's gap passes into these energies. Stiff modes rule the phonons' mean energy, so the Huang–Rhys factor is a lower bound. This hybrid's light wasn't checked against measurement.", "The levels on the other site are only for information, and are from r²SCAN's energies in the first supercell, counted from HSE06's valence-band top. On C1 it costs 0.12 eV less in mid-gap, and has (+4/+3) at 0.85 eV; (+3/+2) at 1.70 eV; (+2/+1) at 2.22 eV; (+1/0) at 2.61 eV.", "In r²SCAN another spin lay about as low at a charge of +4 and +1. The hybrid wasn't run with that spin, so such a charge may be more stable than it seems here.", "The charge +1 is stable by only 0.09 eV, which is within this method's error, so it may not be stable at all.", "The functionals r²SCAN, HSE06 and DD-RSH-CAM agree that this defect can turn positive (a donor level) or negative (an acceptor level), and that it is stable at a charge of +4, +3, +2, +1, 0, −1 and −2. A level counts here however deep it is, and needn't dope the crystal. Further charges may be stable in each. Of the levels that can be compared, (−1/−2) differs most: r²SCAN, HSE06 and DD-RSH-CAM put it 87%, 84% and 83% of the way up their gaps, and differ by 4% of the gap. These results aren't independent: each hybrid starts from r²SCAN's structures and spins and tries no other charge, and r²SCAN takes HSE06's band edges.", "Across a series of dopants on C's site in this crystal, r²SCAN, HSE06 and DD-RSH-CAM mostly agree on the trend of the levels that all three give as values. Among 26 dopants, 612 pairs of those levels have the same charges and lie at least 5% of the gap apart in some functional, and all three put 551 of these pairs in the same order. That leaves out any level that one of them doesn't settle, on which they may agree less. On whether a dopant can turn positive, negative, both or neither anywhere in the gap, they agree for 20 of the 24 whose stable charges all three give."]}, "run_times": {"this_property": ["Our DFT code, r²SCAN DFPT permittivity and Born charges with their ground state (8 atoms, 192 k-points, further k-points of its own for the field's response): 10 s on 4 vCPUs (AMD EPYC).", "Our DFT code, RPA@r²SCAN dielectric matrix at one q-point with its ground state (8 atoms, 9 k-points, 742 empty bands, 150 eV screening cutoff): 9 s on 4 vCPUs (AMD EPYC).", "Our DFT code, DD-RSH-CAM single point (8 atoms, 192 k-points): 10 s on 16 vCPUs (AMD EPYC).", "Our DFT code, DD-RSH-CAM's screened stand-in single point with band energies (8 atoms, 192 k-points, bands at 2 k-points): 21 s on 16 vCPUs (AMD EPYC).", "Our DFT code, r²SCAN single point (8 atoms, 192 k-points): 10 s on 4 vCPUs (Intel Xeon).", "Our DFT code, HSE06 single point with band energies (8 atoms, 192 k-points, bands at 2 k-points): 10 s on 16 vCPUs (Intel Xeon).", "Our DFT code, r²SCAN single point with band energies (8 atoms, 300 k-points, bands at 4 k-points): 7 s on 4 vCPUs (Intel Xeon).", "Our DFT code, r²SCAN DFPT Γ-point phonons, permittivity and Born charges with their ground state (8 atoms, 192 k-points, further k-points of its own for the field's response): 13 s on 16 vCPUs (Intel Xeon).", "pydefect, finite-size charge corrections, 67 runs: 2 to 4 s each on 4 vCPUs, summing to 2.5 min.", "Its runs, timed or not, include those on the perfect crystal, and the semilocal search for the defect's structures."]}}